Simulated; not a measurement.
{"fragment": "SiH3SiHSiH3", "formula": "Si3H7", "covered_by": "Br*, 12 in the cell, or 8.8 a nm²", "face": "C54-TiSi₂(111)", "about": "Part of a network of reactions for the thermal atomic layer deposition of TiSi2 on itself. The slab was cut from the crystal at rev-vdW-DF2's lattice (a = 4.805, b = 8.267, c = 8.541 Å), and is 6.9 Å thick, with its lowest 42% of atoms held and Si outermost. In rev-vdW-DF2 it had the lowest surface energy of 26 endings of 9 low-index faces that aren't polar, each in its smallest cell, at chemical potentials midway between those of the film's equilibria with its two neighbouring solids. In rev-vdW-DF2's tests of this slab with Cl, CO and an adatom, a finer k-mesh than the energies' moved an energy of adsorption by up to 0.01 eV (1.1%), a wider cell (where the site was the same) by 0.006 eV (0.5%), and more held layers by 0.04 eV (3.5%), where the percentages are of those energies' mean size. The film is taken to be this form of the crystal, though it may grow in another, or be amorphous.", "method": "Plane-wave PAW DFT in our DFT code. rev-vdW-DF2 made the structures and vibrations, from starts that learned potentials proposed, and r²SCAN+rVV10, optB88-vdW and RPBE are single points on those structures. optB88-vdW is close kin to rev-vdW-DF2, so their agreement shows little. RPBE has no dispersion, so it binds large fragments too weakly, to the slab and to each other. A star marks what is adsorbed. Energies are electronic, with no zero-point energy unless they say so. PET-MAD ran with D3 dispersion. The slab is Ti24Si48, with its lowest 30 atoms held, in a cell of 1.36 nm² by 25 Å, with a dipole correction. Its k-mesh is 2×2 shifted for structures and 3×3 for energies, which are extrapolated from a Gaussian smearing of 0.2 eV. Each energy had a search for lower electronic states. rev-vdW-DF2's also tested for a magnet, and the other methods have spin only where it found one. In a bond or a structure the slab's atoms are marked (s) and the layer's (l), and z is from the slab's highest atom under the layer alone. Atoms count as bonded within 1.22 times the sum of their covalent radii plus 0.1 Å, and hollows of different stacking aren't told apart. Wavenumbers are with the slab held still, so by the reduced mass the stretch of a bond to one of its atoms is too low, by up to about half where that atom is much the lighter. The layer is held still too, so the stretch of a heavy atom's bond to one of its light atoms can be several times too low. The layer's copies are spectators, and whatever the equation names is added to them. Every structure has that same count, which stay whole on the slab but are arranged anew, and its energy is taken against the layer alone, as its own search arranged it, which needn't be the lowest way. What is added can squeeze the spectators into the rest of a small cell, which can cost more than on a wide face at this coverage. Only a metal atom that is added, bare or in a complex, may bond to spectators, and not if one of its ligands is their like. Any other bond to one counts as another species, and so as another step. Whether such a layer would form, or last at a process's temperature, isn't tested here.", "the_layer_alone_in_rev-vdW-DF2": {"copies_by_their_bonds": {"Br to 1 Si and 1 Ti": 5, "Br to 1 Si": 4, "Br to 1 Si and 2 Ti": 2, "Br to 2 Si and 1 Ti": 1}, "it_rebuilds_the_face": "It moves atoms of the slab by up to about 1.8 Å."}, "known_errors": ["Against 9 binding energies of H, O and small molecules on Ru, Rh and Ir, derived from measurements, the mean absolute error was 0.33 eV (29% of the mean size) in rev-vdW-DF2, 0.49 (43%) in r²SCAN+rVV10, 0.33 (29%) in optB88-vdW and 0.29 (25%) in RPBE. In rev-vdW-DF2, all of them were too strong. RPBE's error is mostly that of NH₃ and two alkanes, which it binds too weakly or not at all. In rev-vdW-DF2, 7 differences between them of over 0.2 eV (0.61 on average) were 25% off, and 100% had the right sign. So rev-vdW-DF2 missed our pass mark (0.2 eV and 25%, with differences under 50% off and 85% right in sign). Trends between faces are barely tested. No measured case had a halogen, a precursor or a large ligand, or was on Mo or a compound.", "That check is of clean faces. Among spectators only two values were checked, water's binding among O on Ru and CO's barrier to burning among O on Rh (with 0.44 of a layer, against the measured 0.5), and the mean absolute error was 0.18 eV (20% of the mean size) in rev-vdW-DF2, 0.33 (37%) in r²SCAN+rVV10, 0.18 (21%) in optB88-vdW and 0.27 (30%) in RPBE. These are too few for a pass.", "A lower arrangement may exist. A fragment that is no step's reactant has seldom had such a start.", "Of 161 random states and tops on covered faces, a search twice as long from another seed found one lower by over 0.1 eV for 29 (18%), by 1.12 eV at most, and only a higher one for 25. It found one for 1 of the 2 that had none.", "In 14 random cases with no spin in the narrower cells, VASP's r²SCAN+rVV10 gave the saddles' heights over their two ends within 0.008 eV of this program's on average (1.0% of their mean size), and 0.04 eV at worst."], "search": "The learned potential PET-MAD relaxed 68 starts, and then 32 changes to the lowest. Some were set aside, as a spectator rose out of contact with the slab (20 starts); one of the slab's atoms left its site (14 starts); it bonded to a spectator (10 starts); it broke up (3 starts); two spectators came within bonding distance (3 starts). Another learned potential relaxed the lowest again. DFT relaxed 4 of the proposed structures.", "reaction": "3 SiH4(g) → SiH3SiHSiH3* + 2.5 H2(g)", "its_energy_eV": {"covered": {"rev-vdW-DF2": -0.07, "r²SCAN+rVV10": 0.02, "optB88-vdW": -0.04, "RPBE": 1.21, "range": "1.28 eV, 382% of their mean size (0.09 eV without RPBE)", "signs": "differ, but only by RPBE's"}, "clean": {"rev-vdW-DF2": -0.74, "r²SCAN+rVV10": -0.67, "optB88-vdW": -0.7, "RPBE": 0.26}}, "rise_from_the_clean_face_eV": {"rev-vdW-DF2": 0.67, "r²SCAN+rVV10": 0.69, "optB88-vdW": 0.66, "RPBE": 0.96, "range": "0.30 eV, 40% of their mean size (0.03 eV without RPBE)", "signs": "agree"}, "in_rev-vdW-DF2": {"bonded": "Si to 1 Si", "bonded_on_the_clean_face": "Si to 1 Si and 1 Ti", "bonds_to_the_slab_Å": {"Si5–Si(s)": [2.4]}, "own_bonds_Å": {"Si1–H2": 1.5, "Si1–H3": 1.49, "Si1–H4": 1.49, "Si1–Si5": 2.36, "Si5–H6": 1.5, "Si5–Si7": 2.36, "Si7–H8": 1.49, "Si7–H9": 1.49, "Si7–H10": 1.5}, "bader_charge_e": 0.25, "bader_charges_e": {"Si1": 2.03, "Si5": 0.71, "Si7": 1.98}, "work_function_eV": {"the_layer_alone": 5.2, "with_it": 5.03}, "wavenumbers_cm-1": "40 60 71 106 115 136 173 197 227 405 417 445 500 509 547 634 664 834 859 904 908 917 923 2126 2135 2139 2154 2160 2169 2175", "to_the_nearest_spectators_Å": ["H6–Br(l) 2.91", "Si1–Br(l) 3.46", "Si5–Br(l) 3.51"], "structure_Å": "Si1 0.00 0.00 4.26; H2 0.92 0.48 5.34; H3 0.60 -1.20 3.62; H4 -1.30 -0.36 4.89; Si5 -0.30 1.89 2.89; H6 0.97 2.68 2.89; Si7 -1.99 3.08 4.02; H8 -1.75 4.55 4.07; H9 -3.32 2.81 3.40; H10 -2.01 2.55 5.42; Si(s) -0.84 1.65 0.56; Br(l) 1.56 5.26 1.69; Br(l) -2.37 -0.77 1.86; Br(l) 1.40 -0.44 0.89"}, "doubts": ["Some of these results are doubtful; see the notes after them."], "notes_on_the_results": {"doubts": ["SiH3SiHSiH3*, with the layer, moves an atom of the slab by about 2.33 Å, so it doesn't simply lie on the face as that was cut.", "The layer itself may not last. In rev-vdW-DF2 a structure of it in which one of the slab's atoms left its site lay 0.65 eV lower, and was set aside."]}, "run_times": ["a search for a fragment's layers with the learned potential PET-MAD (96 atoms): 2,700 s on 16 vCPUs (AMD EPYC).", "anneals by molecular dynamics, and relaxations with a learned potential, and not DFT (84 atoms): 110 s on one shared H100.", "relaxations with a learned potential, and not DFT, 2 runs (84 to 94 atoms): 2 to 3 s each on one shared H100.", "rev-vdW-DF2 relaxation of a slab in our DFT code, 9 runs (84 to 94 atoms): 79 to 294 s each on 16 vCPUs (AMD EPYC, Intel Xeon).", "rev-vdW-DF2 single point on a slab in our DFT code, with a search for lower electronic states, 4 runs (84 to 94 atoms): 20 to 773 s each on 16 vCPUs (AMD EPYC, Intel Xeon).", "a search for a fragment's poses with the learned potential PET-MAD (82 atoms): 476 s on 16 vCPUs (AMD EPYC).", "a search for a fragment's poses among spectators with the learned potential PET-MAD (94 atoms): 778 s on 16 vCPUs (Intel Xeon).", "r²SCAN+rVV10 single point on a slab in our DFT code, with a search for lower electronic states, 2 runs (84 to 94 atoms): 221 to 256 s each on 16 vCPUs (Intel Xeon).", "optB88-vdW single point on a slab in our DFT code, with a search for lower electronic states, 2 runs (84 to 94 atoms): 80 to 135 s each on 16 vCPUs (Intel Xeon).", "RPBE single point on a slab in our DFT code, with a search for lower electronic states, 2 runs (84 to 94 atoms): 41 s each on 16 vCPUs (AMD EPYC).", "rev-vdW-DF2 force constants of an adsorbate by finite differences in our DFT code, 2 runs (94 atoms): 890 to 1,038 s each on 16 vCPUs (Intel Xeon)."]}